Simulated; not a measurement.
{"formula": "NiRhSe4", "space_group": "P2/m", "property": "orbital make-up of the electronic states", "method": {"name": "r²SCAN+rVV10, with Löwdin's projections of the states", "program": "our DFT code", "known_error": "In our tests on 61 crystals, our DFT code and VASP agreed within 0.05 eV on a centre and 1 point on a share nine times in ten, but another choice of orbitals often changes a share by 10 to 60% of itself, and typically moves a centre by 0.1 eV, or by 0.3 for an early metal's d and 0.7 for a metal's p."}, "notes": ["Our DFT code projects the states on free atoms' orbitals, made orthogonal by Löwdin's method, and our own script averages over energy, so counts and shares are approximate.", "A shell's centre is the mean energy of the middle 80% of its filled states, over all its element's atoms, and its marks are the means around their 10% and 90% points. Its count includes its share of the bonds, so a formally empty shell has one too.", "Energies are from the Fermi level, and states are counted down to −12 eV, or −17 for Se 4p. A shell may have gaps between its marks, so its centre is a mean and needn't be a level. Weight in a distant band can pull a mark far out, and the centre too.", "Densities of states are of both spins, and are converged to about 5%, except beside narrow peaks and in dips. Those at the Fermi level are averaged over about 0.1 eV, so beside a steep edge they take in its tail.", "The rest of the states lies in shells that aren't named, such as most elements' outer s, or in no orbital, as between the atoms. Most metals' empty p shells aren't projected on, so their neighbours' counts and shares take in part of that weight.", "These states are calculated without spin–orbit coupling, which would split Se 4p."], "values": {"filled_shells": {"Ni 3d": {"electrons_per_atom": 8.6, "centre_eV": -2.56, "lower_mark_eV": -4.3, "upper_mark_eV": -1.4}, "Rh 4d": {"electrons_per_atom": 7.9, "centre_eV": -2.68, "lower_mark_eV": -5.1, "upper_mark_eV": -0.9}, "Se 4p": {"electrons_per_atom": 4.3, "centre_eV": -3.46, "lower_mark_eV": -5.8, "upper_mark_eV": -0.7}}, "states_at_the_fermi_level_per_eV_per_atom": 0.31, "mean_states_per_eV_per_atom_in_ranges_from_the_fermi_level": {"−1.5 to 0 eV": 0.77, "−0.3 to 0 eV": 0.43, "0 to 0.3 eV": 0.26, "0 to 1.5 eV": 0.45}, "shares_at_the_fermi_level_percent": {"Se 4p": 69, "Rh 4d": 16, "Ni 3d": 10, "the rest": 5}, "states_at_the_fermi_level_per_eV_per_atom_of_its_element": {"Ni 3d": 0.2, "Rh 4d": 0.31, "Se 4p": 0.32}}, "structure": {"cell": {"a": 4.977, "b": 3.622, "c": 6.228, "beta": 90.57}, "sites": [["Ni", "1a", 0, 0, 0], ["Rh", "1f", 0, 0.5, 0.5], ["Se", "2m", 0.2617, 0, 0.332], ["Se", "2n", 0.2406, 0.5, 0.846]], "relaxed_in": "r²SCAN+rVV10", "starting_structure": "a calculated one from the Alexandria database"}, "ground_state": {"method": "r²SCAN+rVV10", "program": "our DFT code", "energy_above_hull_meV_per_atom": 26, "magnetic_order": "none"}, "notes_on_the_results": {"notes": ["Within 1.5 eV of the Fermi level the density of states, per eV and atom and averaged over about 0.1 eV, is highest (1.15) at the lower end of that range. Within 1.5 eV of the Fermi level it is lowest (0.25) at +0.15 eV."]}, "run_times": {"this_property": ["Our DFT code, r²SCAN+rVV10 single point with density of states (6 atoms, 420 k-points, 2,574-point k-mesh for the density of states): 19 s on 16 vCPUs (AMD EPYC)."]}}